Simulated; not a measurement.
{"formula": "Sc2Zr", "space_group": "R32", "property": "magnetic ground state among collinear orders", "method": {"name": "r²SCAN", "program": "dft", "known_error": "On metals with no moment on V to Ni or in an f shell in our tests, it told rightly whether a magnet has a net moment or is an antiferromagnet in 4 of 7, gave moments to 7 of 18 that have no magnetic order, and made weak magnets' moments several times too large. Its competing phases and elements may have used any of our builds. Put on one zero, their energies agreed within 0.13 meV per atom in nine of ten, but about one magnetic run in fifty ended in another state."}, "notes": ["The moments are spins alone, and a site's is that within a sphere whose radius is about 0.4 of its atom's shortest bond.", "A label such as Sc1 counts that element's sites, in the structure's order.", "The polarisation is averaged over about 0.1 eV."], "caution": "Some of these results are doubtful; see the notes after them.", "values": {"magnetic_order": "ferrimagnetic", "kind_of_order_is_decided_in_this_method": true, "net_moment_μB_per_formula_unit": 0.43, "magnetisation_T": 0.069, "site_moments_μB": {"Sc1": 0.25, "Sc2": 0.19, "Zr": -0.15}, "spin_polarisation_at_fermi_level_percent": 28, "list_of_orders": [{"order": "the ground state's order (spins opposed in all of the Sc2–Zr pairs at 3.19 Å)", "energy_meV_per_magnetic_atom": 0}, {"order": "no moments", "energy_meV_per_magnetic_atom": 5.0}]}, "structure": {"cell": {"a": 5.693, "c": 15.522}, "sites": [["Sc", "3a", 0, 0, 0], ["Sc", "9e", 0.6715, 0, 0.5], ["Zr", "6c", 0, 0, 0.3312]], "relaxed_in": "r²SCAN", "starting_structure": "a calculated one from the Alexandria database"}, "ground_state": {"method": "r²SCAN", "program": "dft", "energy_above_hull_meV_per_atom": 20}, "notes_on_the_results": {"notes": ["By their coarse meshes of k-points, the list's energies can be several meV off.", "Another structure of this formula, one from the Materials Project in space group C2/m, lies 15 meV per atom below the crystal.", "Spins are opposed in all of the Sc2–Zr pairs at 3.19 Å and in none of the Sc1–Sc2 pairs at 3.22 Å. DFT often gives a metal weak moments that the real one lacks, so this one's may not be real.", "This is the lowest state found from 12 collinear starts. The list's distances and energies, per Sc or Zr atom, are from rougher runs with fewer k-points, on the structure relaxed from parallel spins. Some spins of a parallel start turned over by themselves, so there is no relaxed parallel state to compare with."]}}